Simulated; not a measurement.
{"formula": "NaAg2SbCl6", "space_group": "R3", "property": "Mössbauer parameters", "of": {"nucleus": "121Sb"}, "method": {"name": "r²SCAN+rVV10", "program": "dft", "known_error": "In our tests its isomer shifts missed 16 measured ones by 0.5 mm/s on average, and its quadrupole couplings missed 83 measured ones of various elements, three of them Sb's, by 10% in the median."}, "notes": ["The parameters are for atoms at rest. Velocities are for the γ ray of 37.13 keV. The coupling is eQVzz, for the ground level's tabulated quadrupole moment Q of −543 mb (Stone, IAEA, INDC(NDS)-0833, 2021).", "The isomer shift is against InSb, from the density at the nucleus by a straight line that is fitted to the measured shifts of 16 sites. In our tests that line put InSb itself at +0.47 mm/s, and not at zero. How well it ranks similar crystals hasn't been tested.", "Spin–orbit coupling is left out, which can move the gradients at and beside Sb. In our tests it moved some heavy elements' by next to nothing, and Bi's in Bi₂Se₃ by over half.", "The remaining notes are on the crystal's structure and ground state.", "r²SCAN+rVV10 puts Cu's and Ag's filled d levels too high, so such a compound's gap is typically 1 to 2 eV too narrow, and can close.", "With spin–orbit coupling a gap in r²SCAN+rVV10 is usually too narrow, so it needn't be nearer the real one than the gap without."], "structure": {"cell": {"a": 6.924, "c": 18.053}, "sites": [["Na", "3a", 0, 0, 0], ["Ag", "3a", 0, 0, 0.2024], ["Ag", "3a", 0, 0, 0.7178], ["Sb", "3a", 0, 0, 0.5088], ["Cl", "9b", 0.0109, 0.6953, 0.0993], ["Cl", "9b", 0.0376, 0.3667, 0.265]], "relaxed_in": "r²SCAN+rVV10", "starting_structure": "a calculated one from the Alexandria database"}, "values": {"sites": {"Sb": {"isomer_shift_mm_per_s": -10.59, "quadrupole_coupling_mm_per_s": 0.32, "Vzz_1e21_V_per_m2": -0.73, "asymmetry": 0, "Vzz_axis": "along c"}}}, "ground_state": {"method": "r²SCAN+rVV10", "program": "dft", "energy_above_hull_meV_per_atom": 37, "magnetic_order": "none"}, "notes_on_the_results": {"notes": ["By Löwdin's projections, Sb's valence shell holds 1.96 s and 1.91 p electrons, of which the p orbital along the axis of Vzz holds 0.64 electrons, and the two across it 0.64 each on average. These counts move charge from anions to cations, so they compare only between sites with like neighbours, and to about 0.03 electron. In our tests an imbalance of under 0.2 electron followed the gradient poorly. In a few test crystals an s electron was worth about −19 mm/s of shift, and a p electron +1."]}, "run_times": {"this_property": ["r²SCAN+rVV10 single point with electric field gradients (10 atoms, 196 k-points): 46 s on 4 vCPUs (Intel Xeon).", "r²SCAN+rVV10 single point (10 atoms, 196 k-points): 52 s on 4 vCPUs (Intel Xeon).", "Together these used 6.5 vCPU-minutes."]}}